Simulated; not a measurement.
{"formula": "CoCl2", "space_group": "R-3m", "property": "a calculation that gave no result", "of": "relaxed structure and ground state", "method": {"name": "r²SCAN", "program": "ABINIT 10.8.3", "in_general": "The crystal is relaxed with density functional theory in ABINIT, a plane-wave PAW code, using r²SCAN, a meta-GGA functional, with spin. DFT starts from a learned potential's guess (PET-MAD or PET-OMat) where that lies near the starting structure, and from the starting structure too where the guess goes far. A few collinear magnetic orders are tried wherever a moment survives, and the relaxation keeps the starting symmetry unless such an order lowers it. All this is at 0 K, for perfectly ordered crystals, without zero-point energy, spin–orbit coupling, a Hubbard U or long-range dispersion forces. ABINIT's PAW files are the JTH set, which was made with PBE."}, "notes": ["Its times may leave out other runs that it had begun."], "structure": {"relaxed_in": null, "starting_structure": "a measured one from the Crystallography Open Database", "before_relaxation": {"space_group": "R-3m", "cell": {"a": 3.543, "c": 17.431}, "sites": [["Co", "3a", 0, 0, 0], ["Cl", "6c", 0, 0, 0.25]]}}, "notes_on_the_results": {"notes": ["The electrons did not reach self-consistency."]}, "run_times": {"this_calculation": ["ABINIT, r²SCAN single point, 11 runs (light settings): from 27 s (3 atoms, 64 k-points) to 35 min (6 atoms, 32 k-points, spin-polarised) on 16 vCPUs, summing to 2.3 h.", "The learned potential PET-OMat, finite-difference Hessian to precondition DFT's relaxation, 4 runs: from 8 s (3 atoms) to 10 s (6 atoms) on 4 vCPUs (AMD EPYC), summing to 36 s.", "ABINIT, r²SCAN relaxation, 3 runs (3 atoms, spin-polarised): from 21 min (108 k-points, 11 steps) to 3.6 h (338 k-points, 21 steps) on 16 vCPUs, summing to 5.1 h.", "ABINIT, r²SCAN single point, with its SCF unconverged, 6 runs (12 atoms, spin-polarised, light settings): from 1.8 h (16 k-points) to 3.4 h (64 k-points) on 16 vCPUs, summing to 14 h.", "ABINIT, check of an input that wasn't run, unfinished, 4 runs: 1 to 3 s each on 16 vCPUs, summing to 7 s.", "ABINIT, r²SCAN relaxation, with its SCF unconverged, 2 runs (6 atoms, 169 k-points, spin-polarised): 2.4 to 2.6 h each on 16 vCPUs (AMD EPYC).", "Together these used 426 vCPU-hours."]}}